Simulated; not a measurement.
{"formula": "Ca3Ni6Sb4As2", "space_group": "Immm", "property": "plasma frequency and Fermi velocity", "method": {"name": "r²SCAN", "program": "The DFT code and BoltzTraP2 26.3.1", "known_error": "In our tests on 28 metals, its plasma frequencies missed the measured ones by 13% in the median and were mostly too high, most of all in the magnets Fe and FeSn, at 1.7 and 2.6 times the measured."}, "notes": ["BoltzTraP2 interpolated the bands from 2236 irreducible k-points. The sums over the Fermi surface are at 300 K, without spin–orbit coupling. The plasma frequency is Drude's, unscreened. All electrons are taken to have one mean free path λ, which isn't calculated. Correlations that make electrons heavier are left out."], "values": {"plasma_frequency_eV": 3.91, "rms_fermi_velocity_1e5_m_per_s": 4.89, "resistivity_times_mean_free_path_1e-16_ohm_m2": 16.8, "lowest_plasma_frequency_eV": 2.54, "highest_plasma_frequency_eV": 4.91, "resistivity_times_mean_free_path_along_best_axis_1e-16_ohm_m2": 11.5, "resistivity_times_mean_free_path_along_worst_axis_1e-16_ohm_m2": 36.2}, "structure": {"cell": {"a": 4.22, "b": 10.468, "c": 12.795}, "sites": [["Ca", "2a", 0, 0, 0], ["Ca", "4i", 0, 0, 0.3391], ["Ni", "4h", 0, 0.2291, 0.5], ["Ni", "8l", 0, 0.2614, 0.1484], ["Sb", "8l", 0, 0.3593, 0.3299], ["As", "4g", 0, 0.3772, 0]], "relaxed_in": "r²SCAN", "starting_structure": "a calculated one, made by putting other elements into a structure from the Materials Project or the Crystallography Open Database and relaxing it with the learned potential PET-OMat"}, "ground_state": {"method": "r²SCAN", "program": "dft", "energy_above_hull_meV_per_atom": 33, "magnetic_order": "none"}, "notes_on_the_results": {"notes": ["The plasma frequency is 4.91 eV along b, 3.91 along a and 2.54 along c, with a root mean square of 3.91. On their own k-mesh, these sums have 0.46 states per eV and atom at the Fermi level.", "The resistivity times λ is 11.5 × 10⁻¹⁶ Ω m² along b, 15.6 along a and 36.2 along c, with a harmonic mean of 16.8."]}, "run_times": {"this_property": ["r²SCAN single point with band energies, 11 runs (15 atoms, 160 k-points): from 12 s (bands at 54 k-points) to 61 s (bands at 745 k-points) on 16 vCPUs, summing to 7.6 min.", "BoltzTraP2, band interpolation and Boltzmann transport, 5 runs (15 atoms): from 3 s (8 bands, 54 irreducible k-points) to 24 s (9 bands, 2,236 irreducible k-points) on 4 vCPUs, summing to 42 s.", "Together these used 2.1 vCPU-hours."]}}